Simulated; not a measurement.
{"formula": "SiBiP", "space_group": "P3m1", "property": "Seebeck coefficient against doping and temperature", "of": {"carriers": "electrons"}, "method": {"name": "Boltzmann equation at a constant relaxation time, on r²SCAN's bands with spin–orbit coupling and without rVV10", "program": "The DFT code and BoltzTraP2 26.3.1", "known_error": "In our tests on six undoped semimetals at 300 K, it had the wrong sign in four, and missed the measured coefficients by 9 to 177 μV/K. In later tests with the DFT code on ScAs and WSi₂, whose bands overlap by over 1 eV, it had the right signs, and missed their small coefficients by up to 7 μV/K. Our only test on a doped crystal whose bands overlap by over 0.1 eV in r²SCAN was Cu₃SbSe₄, which is really a semiconductor, and there it missed measured coefficients by up to 340 μV/K."}, "notes": ["Each mass is that of one parabolic band with as many electrons and the same conductivity or Seebeck coefficient. Those are of the electrons alone, and count the undoped crystal's own among them. The Seebeck mass is null where no such band was found.", "While one sign of carrier conducts, the coefficient depends on how the relaxation time changes with energy, and not on its length. The second set of values has scattering in proportion to the density of states, which in doped crystals missed measurements by more, nearly always falling short, and sometimes had the wrong sign. Among undoped semimetals it had the measured sign in CoSi, NbP, NbAs, TaAs and ScAs, but on r²SCAN's bands not in Fe₂VAl.", "Doping only moves the Fermi level in the static crystal's bands, which is crude at 10²¹ per cm³. Phonon drag and polarons are left out, and whether the crystal can be so doped or so heated isn't calculated."], "caution": "Some of these results are doubtful; see the notes after them.", "structure": {"cell": {"a": 3.464, "c": 7.146}, "sites": [["Si", "1a", 0, 0, 0], ["Bi", "1a", 0, 0, 0.38], ["P", "1b", "1/3", "2/3", 0.855]], "relaxed_in": "r²SCAN+rVV10", "starting_structure": "a calculated one from the Alexandria database"}, "values": {"seebeck_coefficient_microvolt_per_K": null}, "ground_state": {"method": "r²SCAN+rVV10", "program": "dft", "energy_above_hull_meV_per_atom": 46, "magnetic_order": "none"}, "notes_on_the_results": {"notes": ["The interpolation misses further points by about 22 meV and puts a band edge 54 meV beyond every calculated level, which is more than our check allows. So the figures are only a guide, and aren't counted as this crystal's values.", "The undoped crystal's own electrons and holes change the coefficient by 10 μV/K or more up to 10²¹ per cm³ at 300 K, up to 10²¹ at 600 K and up to 10²¹ at 900 K, and the second set's often at heavier doping and lower temperature too. Those values hang on the overlap, and on giving electrons and holes the same relaxation time. r²SCAN can close a real gap.", "The bands have an overlap of 4.93 eV, against an overlap of 5.57 eV without spin–orbit coupling. A narrow gap or an overlap can change much with the method, and these results with it.", "Within 0.3 eV of their bottom, the conduction bands have minima at K (2 valleys, in one spin–orbit branch) and at K (2 valleys, in one spin–orbit branch, 0.04 eV higher). Valleys with a barrier of under 15 meV between them count as one. Where the coupling parts the spins, a valley that is named for a point may lie beside it.", "BoltzTraP2 interpolated the bands from 841 k-points that symmetry leaves distinct, and misses further points in and around the overlap by about 22 meV.", "If the real crystal has a gap, even HSE06 may leave it too narrow or closed, since the structure was relaxed without one, which can move the bonds that set it.", "The undoped values hang on the overlap, and the coefficient above all on the assumption that electrons and holes have the same relaxation time.", "The values without an axis are for grains of all orientations side by side. It can conduct under 5% as well along c as it does at best, so the coefficient there is of little use, and a few carriers of the other sign can set it.", "The highest power factor is sought among the dopings of 10¹⁷ to 10²¹ per cm³ that give the coefficient the carriers' own sign, and leave the Fermi level within 0.5 eV of the overlap. At 600 and 900 K it is still rising at one of those limits. At 300, 600 and 900 K its coefficient is under 100 μV/K in size, so the carriers' own conduction of heat would leave a poor thermoelectric.", "The remaining notes are on the crystal's structure and ground state.", "The crystal's relaxation began in space group P1 with 3 atoms in the primitive cell, and ended within 0.03 Å of the higher symmetry of space group P3m1."]}, "run_times": {"this_property": ["r²SCAN single point (3 atoms, 140 k-points): 9 s on 4 vCPUs (AMD EPYC).", "r²SCAN single point (3 atoms, 3,040 k-points): 20 s on 16 vCPUs (AMD EPYC).", "r²SCAN single point with band energies (3 atoms, 605 k-points, bands at 1,569 k-points): 14 s on 16 vCPUs (AMD EPYC).", "r²SCAN+SOC single point with band energies, 3 runs (3 atoms, 720 k-points): from 27 s (bands at 270 k-points) to 44 s (bands at 301 k-points) on 16 vCPUs (Intel Xeon), summing to 1.8 min.", "BoltzTraP2, band interpolation and Boltzmann transport (3 atoms, 16 bands, 841 irreducible k-points): 37 s on 4 vCPUs (AMD EPYC).", "BoltzTraP2, band interpolation and search for valleys (3 atoms, 16 bands, 841 irreducible k-points): 24 s on 4 vCPUs (AMD EPYC).", "Together these used 43 vCPU-minutes."]}}